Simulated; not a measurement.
{"formula": "NiScTeO6", "space_group": "P4_2nm", "property": "refractive index and optical absorption", "method": {"name": "r²SCAN+U by independent particles, moved to HSE06's gap, without excitons, local fields, phonons or spin–orbit coupling", "program": "dft", "known_error": "We have no test on magnets, and in our tests on 54 other crystals with direct gaps over 1.2 eV, it missed the refractive index measured below the gap by 3% on average."}, "notes": ["HSE06 can hold up moments and open a false gap in a compound that is really a metal, as many with one d electron or a mixed valence are.", "The onsets share the error of HSE06's gap. In our tests on 44 magnetic insulators of 3d metals, HSE06 missed the measured gap, mostly an edge of absorption, by 0.7 eV on average, and was usually too wide.", "The remaining notes are on the crystal's structure and ground state.", "In our tests on oxides, the gap in r²SCAN with a U missed measured ones by 0.5 eV on average, and was about as often too wide as too narrow.", "r²SCAN+U can choose the wrong magnetic order, or give one to a crystal that really has none."], "caution": "Some of these results are doubtful; see the notes after them.", "structure": {"cell": {"a": 4.691, "c": 9.043}, "sites": [["Ni", "2a", 0, 0, 0], ["Sc", "2a", 0, 0, 0.3303], ["Te", "2a", 0, 0, 0.6648], ["O", "4c", 0.1815, 0.1815, 0.8337], ["O", "4c", 0.1949, 0.1949, 0.5119], ["O", "4c", 0.2046, 0.2046, 0.1621]], "relaxed_in": "r²SCAN+U (U = 2.4 eV on Ni)", "starting_structure": "a calculated one from the Alexandria database"}, "values": {"refractive_index_at_long_wavelengths": 2.34, "electronic_permittivity": 5.48, "refractive_index_at_589_nm": 2.9, "refractive_index_at_589_nm_by_polarisation": {"across c": 2.76, "along c": 3.15}, "birefringence_at_long_wavelengths": 0.35, "birefringence_at_589_nm": 0.613, "abbe_number": null, "onset_of_direct_absorption_at_1_per_μm_eV": 1.94, "onset_above_band_gap_eV": 0.09, "onset_of_direct_absorption_at_10_per_μm_eV": 2.23, "direct_absorption_at_589_nm_per_μm": 3.1, "efficiency_of_an_ideal_solar_cell_0.5_μm_thick_by_direct_absorption_percent": 22.8}, "ground_state": {"method": "r²SCAN+U", "program": "dft", "energy_above_hull_meV_per_atom": 93, "magnetic_order": "antiferromagnetic"}, "notes_on_the_results": {"notes": ["Every transition is moved up by 1.46 eV, which makes the least direct gap 1.88 eV, as in HSE06. The band gap in HSE06 is 1.86 eV, and without phonons nothing is absorbed between the two.", "The transition across r²SCAN+U's least direct gap is forbidden or nearly so: its Kane energy 2|p|²/m is under 0.01 eV. No transition at that point up to 3.0 eV higher has a mean Kane energy of 1 eV.", "Some polarisation reaches 1 per μm at 1.91 eV, and at 2.01 eV all of them do, a spread of 0.11 eV. By axis, it is first reached at 1.93 eV across c and 1.96 eV along c.", "Up to 9 eV, the mean ε₂, smoothed, has 6 peaks, of which the lowest in energy and the most prominent are 4.2 at 2.4 eV, 4.8 at 2.8 eV, 3.7 at 4.3 eV and 3.8 at 8.2 eV.", "Light of 589 nm lies above the direct gap, so the index there is the real part of a complex one, which we haven't tested and which can change fast with the wavelength. The mean index doesn't rise from 656 nm to 486, where it is 2.71 and 2.21, so it has no Abbe number.", "Sunlight (AM1.5G) offers 18.1 mA/cm² above the band gap of 1.86 eV, of which a film 500 nm thick on a mirror, with no reflection at its front, absorbs 15.9. With only the radiative loss of a perfect absorber with that gap, a film's efficiency would be 22.8%. That is as uncertain as the absorption near the edge.", "The shift exceeds the gap that it corrects, so the strength of the absorption near the edge is uncertain. Where that absorption is strong, the index is uncertain too, even at long wavelengths. In a magnet one shift for all transitions is crude, and those within an ion's own shell, which colour many such crystals, are missing. Its magnetic order, with its orbitals, has less symmetry than the given structure, and so adds to any difference between polarisations. Domains, or warmth, would average that part out. If p, d or f levels of Te form a band edge, spin–orbit coupling mixes them, which can brighten a weak or forbidden transition, though not one that parity forbids, and can shrink the spread between polarisations.", "The order of its spins splits polarisations that the given structure makes alike, so the spread of the onsets is unsure, and the birefringence may owe something to that order.", "The remaining notes are on the crystal's structure and ground state.", "In its magnetic order, a distortion strains the crystal by up to 0.9% and shifts atoms by up to 0.05 Å, which is averaged out in the structure that is given.", "The ground state's band edges weren't searched for again with spin–orbit coupling, so its gap with that may be too wide."]}, "run_times": {"this_property": ["HSE06 single point with band energies (36 atoms, 20 k-points, bands at 7 k-points, spin-polarised): 5.7 min on 16 vCPUs (AMD EPYC).", "r²SCAN+U single point with independent-particle optics, 2 runs (36 atoms, 96 k-points, spin-polarised): 2.4 min (1 k-point for the optics, 81 empty bands) and 64 min (133 empty bands) on 16 vCPUs (AMD EPYC).", "Together these used 19 vCPU-hours."]}}